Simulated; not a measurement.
{"formula": "PtIn6Ga2O8", "space_group": "Fm-3m", "property": "Seebeck coefficient against doping and temperature", "of": {"carriers": "holes"}, "method": {"name": "Boltzmann equation at a constant relaxation time, on HSE06's bands with spin–orbit coupling, as our own script fitted them to its levels and r²SCAN's", "program": "The DFT code and BoltzTraP2 26.3.1", "known_error": "In our tests on 16 doped crystals with gaps under 1 eV in r²SCAN, it missed 66 measured coefficients by 20 μV/K in the median, and nine in ten by under 70."}, "notes": ["BoltzTraP2 interpolated the bands from 51 k-points that symmetry leaves distinct, and misses further points near the edges by about 1 meV.", "Each mass is that of one parabolic band with as many holes and the same conductivity or Seebeck coefficient.", "While one sign of carrier conducts, the coefficient depends on how the relaxation time changes with energy, and not on its length. The second set of values has scattering in proportion to the density of states, which in doped crystals missed measurements by more, nearly always falling short, and sometimes had the wrong sign.", "Doping only moves the Fermi level in the static crystal's bands, which is crude at 10²¹ per cm³. Phonon drag and polarons are left out, and whether the crystal can be so doped or so heated isn't calculated.", "The remaining notes are on the crystal's structure and ground state.", "The gap of an oxide of Zn, Cd, In or tetravalent Sn in r²SCAN is often half the real one.", "With spin–orbit coupling a gap in r²SCAN is usually too narrow, so it needn't be nearer the real one than the gap without."], "caution": "Some of these results are doubtful; see the notes after them.", "structure": {"cell": {"a": 10.03}, "sites": [["Pt", "4a", 0, 0, 0], ["In", "24e", 0.2537, 0, 0], ["Ga", "8c", 0.25, 0.25, 0.25], ["O", "32f", 0.3587, 0.3587, 0.3587]], "relaxed_in": "r²SCAN", "starting_structure": "a calculated one from the Materials Project"}, "values": {"net_doping_per_cm3": [1e+18, 1e+19, 1e+20, 1e+21], "seebeck_coefficient_microvolt_per_K": {"300 K": [768, 570, 372, 179], "600 K": [807, 609, 410, 209], "900 K": [809, 624, 425, 223]}, "seebeck_coefficient_with_scattering_by_density_of_states_microvolt_per_K": {"300 K": [743, 545, 351, 188], "600 K": [839, 641, 443, 248], "900 K": [-112, 645, 465, 265]}, "conductivity_over_relaxation_time_1e18_per_ohm_m_s": {"300 K": [0.0057, 0.057, 0.56, 5.1], "600 K": [0.0045, 0.045, 0.44, 4.2], "900 K": [0.0038, 0.038, 0.38, 3.6]}, "undoped_seebeck_coefficient_microvolt_per_K": {"900 K": -731}, "undoped_seebeck_coefficient_with_scattering_by_density_of_states_microvolt_per_K": {"900 K": -722}, "undoped_conductivity_over_relaxation_time_1e18_per_ohm_m_s": {"900 K": 0.0019}, "undoped_carriers_of_each_sign_per_cm3": {"900 K": 1.3e+16}, "fermi_level_below_the_valence_band_top_eV": {"300 K": [-0.17, -0.12, -0.06, 0.01], "600 K": [-0.4, -0.28, -0.16, -0.03], "900 K": [-0.62, -0.45, -0.27, -0.08]}, "conductivity_mass_in_electron_masses": {"300 K": [4.9, 4.9, 5.0, 5.5], "600 K": [6.3, 6.3, 6.3, 6.6], "900 K": [7.4, 7.4, 7.4, 7.7]}, "seebeck_mass_in_electron_masses": {"300 K": [8.4, 8.4, 8.4, 8.0], "600 K": [5.7, 5.7, 5.6, 5.2], "900 K": [4.3, 4.3, 4.2, 3.9]}, "highest_power_factor_over_relaxation_time_1e10_W_per_m_K2_s": {"300 K": 16, "600 K": 18, "900 K": 18}, "doping_at_that_power_factor_per_cm3": {"300 K": 1e+21, "600 K": 1e+21, "900 K": 1e+21}, "seebeck_coefficient_at_that_power_factor_microvolt_per_K": {"300 K": 182, "600 K": 209, "900 K": 223}, "gap_of_these_bands_eV": 1.47}, "ground_state": {"method": "r²SCAN", "program": "dft", "energy_above_hull_meV_per_atom": 0, "magnetic_order": "none"}, "notes_on_the_results": {"notes": ["The bands are r²SCAN's, corrected by a fit to HSE06's own levels at 33 k-points. Near the edges the fit misses a point that is left out of it by about 1 meV, on average.", "The bands have a gap of 1.47 eV, against a gap of 0.88 eV in r²SCAN with spin–orbit coupling.", "Within 0.3 eV of their top, the valence bands have maxima at L (4 valleys) and at Γ (one valley, 0.05 eV lower). Valleys with a barrier of under 15 meV between them count as one.", "The undoped crystal's own electrons and holes change the coefficient by 10 μV/K or more up to 10¹⁸ per cm³ at 900 K, and the second set's often at heavier doping and lower temperature too. Those values hang on the gap, and on giving electrons and holes the same relaxation time.", "The undoped values hang on the gap, and the coefficient above all on the assumption that electrons and holes have the same relaxation time. At 900 K they hold only for a perfect crystal, since a real one's defects can outnumber so few carriers. At 900 K the coefficient can be tens of μV/K off, since the sums count no state over 18 kT from the Fermi level. At 300 and 600 K the gap is too wide for the sums to give them.", "The highest power factor is sought among the dopings of 10¹⁷ to 10²¹ per cm³ that give the coefficient the carriers' own sign, and leave the Fermi level within 0.5 eV of the gap. At 600 and 900 K it is still rising at one of those limits."]}, "run_times": {"this_property": ["r²SCAN+SOC single point with band energies, 7 runs (17 atoms, 4×4×4 k-mesh): from 8 s (bands at 2 k-points) to 19 s (bands at 52 k-points) on 16 vCPUs (AMD EPYC), summing to 86 s.", "Gaussian-process model of a hybrid's correction to the bands, 3 runs: 1 s each on 4 vCPUs (AMD EPYC), summing to 3 s.", "HSE06+SOC single point with band energies, 3 runs (17 atoms, 16 k-points, light settings): from 2.3 min (bands at 9 k-points) to 2.6 min (bands at 12 k-points) on 16 vCPUs (AMD EPYC), summing to 7.5 min.", "BoltzTraP2, band interpolation and Boltzmann transport (17 atoms, 4 bands, 51 irreducible k-points): 3 s on 4 vCPUs (AMD EPYC).", "BoltzTraP2, band interpolation and search for valleys (17 atoms, 4 bands, 51 irreducible k-points): 2 s on 4 vCPUs (AMD EPYC).", "Together these used 2.4 vCPU-hours."]}}